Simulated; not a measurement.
{"formula": "Ag6SbAsS6", "space_group": "R3", "property": "Seebeck coefficient against doping and temperature", "of": {"carriers": "holes"}, "method": {"name": "Boltzmann equation at a constant relaxation time, on HSE06's bands with spin–orbit coupling, as our own script fitted them to its levels and r²SCAN's", "program": "The DFT code and BoltzTraP2 26.3.1", "known_error": "In our only tests with gaps over 1 eV in r²SCAN, on three oxides and TiCoSb, whose gaps reach 2.2 eV, it fell short of all 14 measured coefficients, typically by a third."}, "notes": ["BoltzTraP2 interpolated the bands from 201 k-points that symmetry leaves distinct, and misses further points near the edges by about 3 meV.", "Each mass is that of one parabolic band with as many holes and the same conductivity or Seebeck coefficient.", "The values without an axis are for grains of all orientations side by side.", "While one sign of carrier conducts, the coefficient depends on how the relaxation time changes with energy, and not on its length. The second set of values has scattering in proportion to the density of states, which in doped crystals missed measurements by more, nearly always falling short, and sometimes had the wrong sign.", "The highest power factor is sought among the dopings of 10¹⁷ to 10²¹ per cm³ that give the coefficient the carriers' own sign, and leave the Fermi level within 0.5 eV of the gap.", "Doping only moves the Fermi level in the static crystal's bands, which is crude at 10²¹ per cm³. Phonon drag and polarons are left out, and whether the crystal can be so doped or so heated isn't calculated.", "The remaining notes are on the crystal's structure and ground state.", "r²SCAN puts Cu's and Ag's filled d levels too high, so such a compound's gap is typically 0.6 to 1.1 eV too narrow, and can close."], "caution": "Some of these results are doubtful; see the notes after them.", "structure": {"cell": {"a": 10.862, "c": 9.166}, "sites": [["Ag", "9b", 0.027, 0.6111, 0], ["Ag", "9b", 0.0453, 0.4046, 0.4709], ["Sb", "3a", 0, 0, 0.1154], ["As", "3a", 0, 0, 0.6011], ["S", "9b", 0.2137, 0.1028, 0.4823], ["S", "9b", 0.2098, 0.7704, 0.648]], "relaxed_in": "r²SCAN", "starting_structure": "a calculated one from the Materials Project"}, "values": {"net_doping_per_cm3": [1e+18, 1e+19, 1e+20, 1e+21], "seebeck_coefficient_microvolt_per_K": {"300 K": [419, 227, 76, null], "600 K": [509, 313, 136, null], "900 K": [564, 367, 181, 47]}, "seebeck_coefficient_with_scattering_by_density_of_states_microvolt_per_K": {"300 K": [368, 182, 46, null], "600 K": [457, 262, 92, null], "900 K": [508, 311, 129, -2]}, "seebeck_coefficient_by_axis_microvolt_per_K": {"a": {"300 K": [419, 228, 76, null], "600 K": [510, 314, 137, null], "900 K": [564, 367, 182, 45]}, "c": {"300 K": [417, 225, 75, null], "600 K": [507, 311, 134, null], "900 K": [562, 365, 180, 56]}}, "conductivity_over_relaxation_time_1e18_per_ohm_m_s": {"300 K": [0.053, 0.53, 5.0, null], "600 K": [0.051, 0.5, 4.8, null], "900 K": [0.048, 0.47, 4.5, 32]}, "conductivity_over_relaxation_time_by_axis_1e18_per_ohm_m_s": {"a": {"300 K": [0.066, 0.66, 6.3, null], "600 K": [0.063, 0.63, 6.0, null], "900 K": [0.06, 0.6, 5.7, 40]}, "c": {"300 K": [0.027, 0.26, 2.4, null], "600 K": [0.025, 0.25, 2.3, null], "900 K": [0.023, 0.23, 2.2, 15]}}, "undoped_seebeck_coefficient_microvolt_per_K": {"900 K": -31}, "undoped_seebeck_coefficient_with_scattering_by_density_of_states_microvolt_per_K": {"900 K": 456}, "undoped_seebeck_coefficient_by_axis_microvolt_per_K": {"a": {"900 K": 142}, "c": {"900 K": -511}}, "undoped_conductivity_over_relaxation_time_1e18_per_ohm_m_s": {"900 K": 9.6e-05}, "undoped_conductivity_over_relaxation_time_by_axis_1e18_per_ohm_m_s": {"a": {"900 K": 0.00011}, "c": {"900 K": 7.6e-05}}, "undoped_carriers_of_each_sign_per_cm3": {"900 K": 1000000000000000.0}, "fermi_level_below_the_valence_band_top_eV": {"300 K": [-0.06, 0.01, 0.13, null], "600 K": [-0.18, -0.05, 0.11, null], "900 K": [-0.32, -0.13, 0.08, 0.49]}, "conductivity_mass_in_electron_masses": {"300 K": [0.53, 0.53, 0.56, null], "600 K": [0.56, 0.56, 0.59, null], "900 K": [0.59, 0.59, 0.62, 0.89]}, "seebeck_mass_in_electron_masses": {"300 K": [0.56, 0.56, 0.56, null], "600 K": [0.57, 0.57, 0.58, null], "900 K": [0.58, 0.58, 0.58, 0.52]}, "highest_power_factor_over_relaxation_time_1e10_W_per_m_K2_s": {"300 K": 3.3, "600 K": 8.9, "900 K": 16}, "doping_at_that_power_factor_per_cm3": {"300 K": 3e+19, "600 K": 1e+20, "900 K": 2e+20}, "seebeck_coefficient_at_that_power_factor_microvolt_per_K": {"300 K": 136, "600 K": 136, "900 K": 141}, "gap_of_these_bands_eV": 1.78}, "ground_state": {"method": "r²SCAN", "program": "dft", "energy_above_hull_meV_per_atom": 7, "magnetic_order": "none"}, "notes_on_the_results": {"notes": ["The bands are r²SCAN's, corrected by a fit to HSE06's own levels at 36 k-points. Near the edges the fit misses a point that is left out of it by about 3 meV, on average.", "The bands have a gap of 1.78 eV, against a gap of 1.24 eV in r²SCAN with spin–orbit coupling.", "Within 0.3 eV of their top, the valence bands have maxima at Γ (one valley).", "The undoped values hang on the gap, and the coefficient above all on the assumption that electrons and holes have the same relaxation time. At 900 K the two sets disagree even in its sign, so the bands alone don't settle it. At 900 K they hold only for a perfect crystal, since a real one's defects can outnumber so few carriers. At 900 K the coefficient can be tens of μV/K off, since the sums count no state over 18 kT from the Fermi level. At 300 and 600 K the gap is too wide for the sums to give them.", "A null Seebeck coefficient at one doping is where the Fermi level would lie over 0.5 eV beyond the gap, which wasn't calculated."]}, "run_times": {"this_property": ["r²SCAN+SOC single point with band energies, 7 runs (14 atoms, 54 k-points): from 21 s (bands at 6 k-points) to 1.7 min (bands at 63 k-points) on 16 vCPUs, summing to 5.9 min.", "Gaussian-process model of a hybrid's correction to the bands, 3 runs: 2 s each on 4 vCPUs (AMD EPYC), summing to 6 s.", "HSE06+SOC single point with band energies, 5 runs (14 atoms, 3×3×3 k-mesh, bands at 6 k-points, light settings): 2.8 to 3.9 min each on 32 vCPUs (Intel Xeon), summing to 16 min.", "BoltzTraP2, band interpolation and Boltzmann transport (14 atoms, 16 bands, 201 irreducible k-points): 6 s on 4 vCPUs (AMD EPYC).", "BoltzTraP2, band interpolation and search for valleys (14 atoms, 16 bands, 201 irreducible k-points): 3 s on 4 vCPUs (AMD EPYC).", "Together these used 10 vCPU-hours."]}}